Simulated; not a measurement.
{"formula": "Sr2PaS4", "space_group": "Pbam", "property": "magnetic ground state among collinear orders", "method": {"name": "r²SCAN+rVV10", "program": "dft", "known_error": "On compounds of Ce, Yb and the actinides in our tests, it told rightly whether a magnet has a net moment or is an antiferromagnet in 29 of 41, and gave moments to 30 of 43 that have no magnetic order. Its competing phases and elements may have used any of our builds. Put on one zero, their energies agreed within 0.13 meV per atom in nine of ten, but about one magnetic run in fifty ended in another state."}, "notes": ["The moments are spins alone, and a site's is that within a sphere whose radius is about 0.4 of its atom's shortest bond.", "The values with spin–orbit coupling rest on a further run, with no atom moved and the spins started along c. All the others leave it out.", "Few compounds of Pa have been made, so a missing competing phase is likelier than usual.", "A partly filled 5f shell has several states in r²SCAN, and a calculation can end in one that is up to 0.1 eV per atom above the lowest, with another gap and another ranking of the magnetic orders.", "The moments on protactinium are the spins alone, without the orbital moment, which opposes the spin and is usually as large or larger. The real moments on protactinium, and their order, may be quite different, or they may vanish.", "r²SCAN puts the filled 5f levels of protactinium too high and the empty ones too low, so the real gap may be much wider than r²SCAN's.", "With spin–orbit coupling a gap in r²SCAN+rVV10 is usually too narrow, so it needn't be nearer the real one than the gap without."], "caution": "Some of these results are doubtful; see the notes after them.", "values": {"magnetic_order": "antiferromagnetic", "kind_of_order_is_decided_in_this_method": false, "net_moment_μB_per_formula_unit": 0.0, "site_moments_μB": {"Pa": [0.92, -0.92]}, "with_spin_orbit": {"sizes_of_spin_moments_μB": {"Pa": 0.84}}, "without_it_on_the_same_k_points": {"sizes_of_spin_moments_μB": {"Pa": 0.92}}, "list_of_orders": [{"order": "the ground state's order (spins opposed in all of the Pa–Pa pairs at 4.18 Å, none at 7.11 Å and none at 7.37 Å)", "energy_meV_per_magnetic_atom": -0.5}, {"order": "parallel spins", "energy_meV_per_magnetic_atom": 0}, {"order": "spins opposed in all of the Pa–Pa pairs at 4.18 Å, half at 7.11 Å and all at 7.37 Å", "energy_meV_per_magnetic_atom": 0.1}, {"order": "spins opposed in all of the Pa–Pa pairs at 4.18 Å, half at 7.11 Å and none at 7.37 Å", "energy_meV_per_magnetic_atom": 0.3}]}, "structure": {"cell": {"a": 7.357, "b": 12.117, "c": 4.23}, "sites": [["Sr", "4g", 0.0842, 0.3165, 0], ["Pa", "2b", 0, 0, 0.5], ["S", "4g", 0.2339, 0.0476, 0], ["S", "4h", 0.1347, 0.7938, 0.5]], "relaxed_in": "r²SCAN+rVV10", "starting_structure": "a calculated one from the Alexandria database"}, "ground_state": {"method": "r²SCAN+rVV10", "program": "dft", "energy_above_hull_meV_per_atom": 19}, "notes_on_the_results": {"notes": ["By their coarse meshes of k-points, the list's energies can be several meV off.", "The magnetic order is undecided, since the lowest states are too close to rank with confidence. One of them has a net moment of 1.0 μB per formula unit, and the values are for another. Spins are opposed in all of the Pa–Pa pairs at 4.23 Å. The spins form alternating (001) layers, 4.2 Å apart.", "This is the lowest state found from ten collinear starts. The list's distances and energies, per Pa, are from rougher runs with fewer k-points, on the structure relaxed from parallel spins. With the two compared states relaxed and with the full k-points, this state lies 0.8 meV per Pa below parallel spins. The gap depends on the order: in r²SCAN+rVV10 and on the same k-points, another state, with a net moment of 1.0 μB per formula unit, has a gap that is 0.18 eV narrower. The list leaves out further states, from +0.6 up."]}}